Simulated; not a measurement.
{"formula": "Ba2PtZrO6", "space_group": "Fm-3m", "property": "point defect", "of": {"defect": "interstitial O"}, "method": {"name": "HSE06 supercell at one k-point, with the atoms held where r²SCAN left them after a search in PBEsol, and corrected for its size", "program": "VASP 6.6.1, with our DFT code for the band gap and the permittivities, and pydefect 0.10.1 for the correction"}, "notes": ["Charges from 0 to −2 were calculated, in a supercell of 60 atoms whose images lie 10.1 Å apart. There, at one mean-value k-point, away from Γ, VASP relaxed nine defect structures with PBEsol, and then, with r²SCAN, the best at each charge that the defect held. A relaxation stops, often at its first step in the second functional, once it is predicted to gain under 4 meV more in the first or 8 meV in the second, and that gain is counted. One that runs out of steps may have up to 50 meV left. The size correction (after Kumagai and Oba) uses a static permittivity of 19.7.", "Only its likeliest places were calculated, so a lower one may have been missed. Only the nearest neighbours are listed, so longer bonds may be left out.", "In such a compound of Pt, HSE06's gap may be too wide as well as too narrow, and the levels' depths err with it.", "The remaining notes are on the crystal's structure and ground state.", "In our tests on compounds of Rh, Ir, Pd, Pt or Au with oxygen or a halogen, the gap in r²SCAN was typically 30 to 50% narrower than HSE06's, which may itself be too wide.", "With spin–orbit coupling a gap in r²SCAN is usually too narrow, so it needn't be nearer the real one than the gap without."], "caution": "Some of these results are doubtful; see the notes after them.", "structure": {"cell": {"a": 8.211}, "sites": [["Ba", "8c", 0.25, 0.25, 0.25], ["Pt", "4a", 0, 0, 0], ["Zr", "4b", 0.5, 0.5, 0.5], ["O", "24e", 0.2464, 0, 0]], "relaxed_in": "r²SCAN", "starting_structure": "a calculated one from the Alexandria database"}, "values": {"host_band_gap_eV": 3.31, "stable_charges": [0, -2], "further_charges_may_be_stable": true, "transition_levels": [{"charges": "0/-2", "above_valence_band_eV": 2.7, "below_conduction_band_eV": 0.61}]}, "ground_state": {"method": "r²SCAN", "program": "our DFT code", "energy_above_hull_meV_per_atom": 0, "magnetic_order": "none"}, "notes_on_the_results": {"notes": ["VASP then ran HSE06 on three of the defect's structures and on the perfect cell, with the atoms held. Those are the states that were stable in r²SCAN or might become so, and the hybrid hasn't tested any other charge. The valence-band top is the perfect cell's highest level, moved by r²SCAN's step from its k-point to the true top, and the gap of 3.3 eV is HSE06's by our DFT code. These values leave out spin–orbit coupling, which narrows the ground state's gap by 0.12 eV.", "As the Fermi level rises through the gap, the defect's charge goes from 0 to −2. (0/−2) lies 2.70 eV above the valence-band top and 0.61 eV below the conduction-band bottom. It takes more than one electron at once, but there the charge −1 lies 0.05 eV higher, so near that a negative U isn't shown. No positive state was found to be stable in the gap.", "Counting from the valence-band top, the study from r²SCAN's energies, in the same gap, has (0/−1) at 2.46 eV; (−1/−2) at 2.65 eV.", "At a charge of −2, it has 1 Zr at 1.91 Å, 1 O at 2.33 Å and 2 Ba at 2.36 Å, and 2 O atoms have moved 0.7 Å away from it. At a charge of 0, it has 1 O at 1.48 Å.", "At a charge of 0, HSE06 leaves a force of 1.6 eV/Å, net of any in the perfect cell, on an atom, so that state might gain up to some tenths of an eV by relaxing.", "No run was made at a positive charge, since the search stops where PBEsol shows no level of the defect's own for more holes, so such a state isn't ruled out."], "on_the_method": {"known_error": "This sort of defect wasn't checked systematically, but donors' levels deeper than 0.1 eV were 0.3 eV from measured ones on average, and anion vacancies' 0.5 eV."}}, "run_times": {"this_property": ["Our DFT code, HSE06 single point (10 atoms, 4×4×4 k-mesh): 10 s on 16 vCPUs (AMD EPYC).", "Our DFT code, r²SCAN single point with band energies (10 atoms, 5×5×5 k-mesh, bands at 4 k-points): 10 s on 4 vCPUs (Intel Xeon).", "Our DFT code, r²SCAN DFPT Γ-point phonons, permittivity and Born charges with their ground state (10 atoms, 5×5×5 k-mesh, further k-points of its own for the field's response): 25 s on 16 vCPUs (AMD EPYC).", "pydefect, finite-size charge corrections, 8 runs: 1 to 3 s each on 4 vCPUs (AMD EPYC), summing to 17 s.", "Its runs, timed or not, include those on the perfect crystal, and the semilocal search for the defect's structures."]}}